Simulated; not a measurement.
{"film": "amorphous In–Ga–Zn oxide (In:Ga:Zn = 2:1:1)", "defect": "an oxygen vacancy", "method": "Plane-wave PAW DFT in VASP 6.6.1, with the potentials In_d, Ga_d_GW, Zn, O and H, at 450 eV, in a periodic amorphous cell of about 72 metal atoms, made self-consistent at the one k-point (¼, ¼, ¼). Each run begins with a rough one in PBEsol, which in a charged cell gives a BRMIX warning, as it starts from neutral atoms. Every run is a single point at a structure that r²SCAN relaxed in our DFT code, in a cell that a learned potential had quenched. A defect's structure is a minimum from a search about one site. It needn't be the lowest there, nor its charge the stable one. The cell has one defect for about 100 O, and a uniform background cancels any charge. Its O are matched to the perfect film's by the least movement, which also names any vacant site, and a distance from the defect is from the nearest of that site and its H. The O K edge is the absorption of X-rays by one O's 1s electron, in the dipole approximation, as the mean of three polarisations. The cell is made self-consistent, without spin, with a whole 1s electron or half of one taken from that O and from the cell, in the meta-GGA r²SCAN or LAK. With that density held, the empty levels are found at four special k-points. A line's energy is its level, plus the cost in total energy of the whole hole in the same functional, plus one constant for each method, which puts crystalline ZnO's highest peak at 537.6 eV, the median of seven published spectra, which span 1.1 eV. Lines are Gaussians, 1 eV wide at half height, and there are no vibrations or excitations of a second electron. Everything is for 528 to 548 eV. The edge is where the cross-section first reaches 0.25 Mb, the mean energy is weighted by it, and a peak is a maximum that stands out by 3% of the highest. An initial-state shift is the depth of r²SCAN's 1s level with no hole, less the mean in the perfect cell. For that, the levels of the half of the atoms that lie furthest from the defect are aligned with the perfect cell's. The O is the hydroxyl's, or at a vacancy the one within 4 Å whose level the vacancy changes most, up or down. It's compared with the O at the same site of the perfect film. A film's spectrum would be the mean over all its O. In, Ga and Zn count as bonded to O within 2.65, 2.35 and 2.5 Å, and to H within 2.45, 2.2 and 2.25, and H to O within 1.3.", "film's_making": "The film is modelled by 8 cubic, periodic and stoichiometric cells of 171 atoms, with no surface and no hydrogen of their own. A learned potential cooled each from a melt, at 10 K/ps from 1,900 to 700 K, at no pressure. r²SCAN relaxed the cells to zero pressure, though a cube keeps a shear stress of about 1 GPa, and aged them: it put a vacancy (neutral, and +2) or a proton at each O, or a hydride beside each metal atom, relaxed, undid that and relaxed again, and kept any form that was over 0.04 eV lower with no O–O or metal–metal bond. A wider search can still find lower ones. A sputtered or ALD film isn't made so, and its structure may differ.", "known_errors": "At three sites in r²SCAN with a whole hole, a 3×3×3 mesh in place of the four k-points changed the cross-section by 1% on average, and moved the edge and peaks by at most 0.1 eV, though a faint peak can come or go. No larger cell was tried, and no second code has repeated a spectrum.", "lab_check": "Six measured peaks of crystalline β-Ga₂O₃, In₂O₃ and Mg(OH)₂ were compared with our nearest ones. On the scale that we had fixed beforehand, from the highest peaks of ZnO and MgO, r²SCAN's with a whole hole were 1.0 eV off on average, or 30% of the peaks' spacing, which misses our bar of 15%. That matched different peaks of MgO, so after seeing the spectra we set the scale here on ZnO alone. On it the miss is 0.5 eV (15%) with a whole hole in either functional, which is no fresh test. Half a hole does as well on the oxides, but gives no separate first peak in the hydroxide. The heights weren't checked, and we found no measured spectrum of a film like these or of a defect.", "series": "O K edges: oxygen vacancies in amorphous In–Ga–Zn oxide (In:Ga:Zn = 2:1:1)", "cell": {"name": "cell 6, site 140", "atoms_with_no_defect": "In36 Ga18 Zn18 O99", "side_Å": 13.0, "film's_density_g/cm³": 6.1}, "charge": "0", "metals_about_the_vacant_site_in_the_perfect_film": "InGaZn", "atoms_within_4_Å_of_the_defect_or_described_below,_by_their_numbers_in_this_cell,_xyz_in_Å": "the vacant site: 0.00 0.00 0.00; Ga 40: 0.93 0.38 -1.12; In 9: 1.13 0.09 1.54; Zn 60: -2.49 0.17 -0.52; O 133: -2.03 -1.65 -0.95; O 143: 0.60 -0.79 -2.68; O 169: 0.77 2.10 -1.85; O 101: -0.46 0.71 2.81; O 105: 2.78 0.16 -1.57; O 165: -2.86 0.74 1.30; O 161: -2.26 2.06 -1.15; O 159: 2.80 1.42 1.18; Ga 49: -1.41 -3.07 0.07; O 85: 1.97 -1.61 2.31; O 74: -0.25 -3.14 1.49; Zn 69: -2.33 2.48 0.89; Ga 44: -2.24 0.14 2.94; Zn 64: 2.07 3.10 1.09; In 5: -0.68 -2.47 -2.96; In 28: 2.54 -1.82 -2.37; In 13: -1.11 2.35 -2.95; O 166: -2.29 -1.70 2.71", "O": "atom 105", "is": "the most changed O within 4 Å", "neighbours_(and_how_many_O_each_metal_has)": "Ga at 1.92 Å (3 O), In at 2.15 Å (5 O), In at 2.23 Å (6 O), In at 2.39 Å (6 O)", "from_the_defect_Å": 3.2, "in_the_perfect_film": "Ga at 1.88 Å (4 O), In at 2.12 Å (5 O), In at 2.24 Å (6 O), In at 2.65 Å (6 O)", "moved_from_there_Å": 0.2, "initial-state_shift_in_r²SCAN_eV": -0.28, "of_which_the_change_from_the_perfect_film_eV": -0.33, "absorption_in_the_perfect_film": {"cross-section_in_Mb_at_every_0.5_eV_from_528_eV": {"r²SCAN, whole hole": "0.00 0.00 0.00 0.00 0.01 0.04 0.11 0.21 0.38 0.64 0.81 0.85 0.99 1.06 0.82 0.63 0.57 0.51 0.55 0.75 0.94 0.90 0.72 0.57 0.51 0.50 0.47 0.36 0.28 0.30 0.33 0.35 0.34 0.32 0.31 0.33 0.37 0.41 0.41 0.39 0.37", "r²SCAN, half a hole": "0.00 0.00 0.00 0.01 0.03 0.07 0.14 0.26 0.43 0.65 0.74 0.74 0.89 1.13 1.12 0.86 0.62 0.55 0.70 0.93 1.07 1.06 0.93 0.76 0.69 0.69 0.58 0.43 0.39 0.41 0.43 0.41 0.39 0.35 0.37 0.41 0.44 0.45 0.44 0.41 0.38", "LAK, whole hole": "0.00 0.00 0.00 0.00 0.01 0.05 0.12 0.21 0.39 0.64 0.81 0.84 0.97 1.01 0.77 0.60 0.56 0.51 0.53 0.69 0.89 0.86 0.69 0.57 0.51 0.48 0.45 0.36 0.28 0.29 0.33 0.34 0.34 0.33 0.31 0.33 0.38 0.41 0.41 0.39 0.36"}, "peaks_in_eV_(and_Mb)": {"r²SCAN, whole hole": "534.3 (1.07), 538.1 (0.96), 543.5 (0.35), 546.7 (0.41)", "r²SCAN, half a hole": "534.7 (1.17), 538.2 (1.08), 542.9 (0.43), 546.4 (0.45)", "LAK, whole hole": "534.3 (1.03), 538.2 (0.91), 543.7 (0.34), 546.7 (0.42)"}, "edge_eV": {"r²SCAN, whole hole": 531.65, "r²SCAN, half a hole": 531.48, "LAK, whole hole": 531.62}, "mean_energy_eV": {"r²SCAN, whole hole": 538.39, "r²SCAN, half a hole": 538.55, "LAK, whole hole": 538.4}}, "absorption_with_the_defect": {"cross-section_in_Mb_at_every_0.5_eV_from_528_eV": {"r²SCAN, whole hole": "0.00 0.00 0.00 0.00 0.01 0.04 0.12 0.25 0.41 0.59 0.73 0.82 0.81 0.63 0.54 0.57 0.59 0.62 0.78 1.03 1.14 0.99 0.76 0.67 0.57 0.50 0.46 0.42 0.40 0.38 0.35 0.34 0.33 0.31 0.29 0.33 0.34 0.32 0.31 0.30 0.31", "r²SCAN, half a hole": "0.00 0.00 0.00 0.02 0.04 0.09 0.19 0.32 0.46 0.62 0.74 0.87 0.84 0.69 0.64 0.61 0.58 0.66 0.85 1.08 1.23 1.15 1.06 0.93 0.79 0.70 0.60 0.55 0.53 0.49 0.45 0.43 0.38 0.35 0.38 0.40 0.38 0.36 0.33 0.32 0.35", "LAK, whole hole": "0.00 0.00 0.00 0.00 0.02 0.05 0.13 0.26 0.42 0.58 0.72 0.79 0.77 0.60 0.54 0.57 0.58 0.60 0.76 0.99 1.06 0.92 0.73 0.66 0.55 0.48 0.46 0.42 0.40 0.38 0.35 0.34 0.33 0.30 0.29 0.32 0.34 0.32 0.31 0.29 0.31"}, "peaks_in_eV_(and_Mb)": {"r²SCAN, whole hole": "533.7 (0.84), 537.9 (1.14), 545.9 (0.34)", "r²SCAN, half a hole": "533.7 (0.89), 538.0 (1.23), 545.4 (0.40)", "LAK, whole hole": "533.7 (0.81), 537.9 (1.07), 545.9 (0.34)"}, "edge_eV": {"r²SCAN, whole hole": 531.49, "r²SCAN, half a hole": 531.23, "LAK, whole hole": 531.45}, "mean_energy_eV": {"r²SCAN, whole hole": 538.43, "r²SCAN, half a hole": 538.56, "LAK, whole hole": 538.44}}, "change_from_the_perfect_film_eV": {"edge": {"r²SCAN, whole hole": -0.16, "r²SCAN, half a hole": -0.25, "LAK, whole hole": -0.17}, "mean energy": {"r²SCAN, whole hole": 0.04, "r²SCAN, half a hole": 0.02, "LAK, whole hole": 0.04}}, "run_times": ["r²SCAN ground state, with core levels and field gradients, in VASP, 2 runs (170 to 171 atoms): 548 to 719 s each on 16 vCPUs (AMD EPYC).", "r²SCAN single point with a core hole, and its absorption at that density, in VASP, 2 runs (170 to 171 atoms): 2,947 to 2,996 s each on 16 vCPUs (AMD EPYC, Intel Xeon).", "r²SCAN single point with half a core hole, and its absorption at that density, in VASP, 2 runs (170 to 171 atoms): 2,294 to 2,428 s each on 16 vCPUs (AMD EPYC).", "LAK single point with a core hole, and its absorption at that density, in VASP, 2 runs (170 to 171 atoms): 1,569 to 2,938 s each on 16 vCPUs (AMD EPYC).", "LAK ground state, with core levels and field gradients, in VASP, 2 runs (170 to 171 atoms): 664 to 795 s each on 16 vCPUs (AMD EPYC)."]}